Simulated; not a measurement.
{"material": "amorphous Si₇₃H₂₇ at 1.958 g/cm³", "nominal_atomic_percent": {"H": 27.0, "Si": 73.0}, "how_its_cells_were_made": "Learned potentials (NEPs) cooled 6 melts of about 126 atoms (starting temperature 2000 to 2300 K) at 18 to 290 K/ps, at the stated density. Of several coolings of each, the amorphous one of lowest energy was annealed by the learned potential PET-MAD. The amorphous ones were 6 from NEP89. VASP, in r²SCAN+rVV10 without spin, then relaxed each glass's atoms at 0 K. Springs hindered gas molecules from forming while it was hot. The density is an input. So fast a quench leaves far more dangling bonds than a real film has, and the composition may really crystallise or unmix.", "cell": "Number 2 of 6. One cell's values scatter about the glass's.", "atoms_in_the_cell": {"H": 34, "Si": 92}, "structure": {"method": "A learned potential's quench, last relaxed in r²SCAN+rVV10 by our DFT code.", "cubic_cell_side_angstrom": 13.046, "positions_angstrom": {"H": [[0.71, 3.32, 1.54], [7.95, 12.38, 12.69], [1.77, 0.65, 2.43], [9.38, 7.45, 10.31], [2.71, 4.37, 6.65], [7.79, 9.85, 0.41], [1.77, 12.67, 7.16], [1.36, 7.04, 7.11], [3.76, 4.41, 3.13], [10.08, 11.44, 7.17], [6.38, 3.39, 2.73], [2.07, 3.03, 4.48], [9.9, 4.53, 0.5], [8.26, 3.08, 7.6], [11.14, 9.32, 4.66], [3.42, 8.61, 3.01], [5.19, 7.94, 1.14], [7.38, 1.06, 8.59], [8.41, 11.38, 9.24], [10.38, 10.04, 2.0], [8.72, 0.16, 10.33], [6.36, 10.74, 12.08], [7.97, 0.26, 4.48], [3.9, 1.04, 0.52], [5.68, 2.81, 6.42], [6.01, 4.92, 4.94], [10.24, 10.98, 3.55], [2.07, 11.18, 3.66], [5.01, 12.82, 4.99], [9.78, 4.07, 4.24], [8.32, 11.73, 6.42], [7.85, 10.47, 2.75], [6.3, 0.28, 1.11], [4.37, 10.3, 1.22]], "Si": [[3.26, 10.21, 0.23], [2.94, 7.53, 3.95], [5.74, 4.09, 11.79], [4.11, 7.42, 9.1], [7.21, 5.82, 4.89], [6.82, 5.33, 8.05], [8.67, 5.58, 6.66], [3.47, 11.72, 11.5], [10.6, 2.98, 10.63], [5.2, 11.87, 6.13], [12.69, 1.36, 5.85], [7.64, 3.75, 1.99], [11.06, 2.2, 1.31], [12.2, 9.66, 8.6], [9.87, 7.47, 0.88], [10.38, 1.92, 5.64], [12.28, 10.57, 12.65], [4.77, 12.83, 8.24], [5.65, 6.83, 2.04], [0.57, 6.54, 1.2], [11.44, 7.67, 7.69], [7.25, 5.36, 10.35], [9.22, 0.82, 3.89], [11.31, 9.2, 1.2], [0.76, 1.39, 12.38], [0.97, 0.04, 1.32], [1.53, 10.65, 4.96], [7.93, 9.68, 4.01], [12.3, 5.67, 2.95], [6.65, 5.3, 0.56], [11.37, 3.63, 8.43], [5.71, 7.29, 7.43], [11.73, 0.01, 1.55], [6.91, 6.96, 12.0], [12.6, 3.41, 2.51], [9.73, 1.05, 9.72], [2.73, 5.99, 0.48], [6.48, 7.84, 3.98], [11.78, 0.22, 9.07], [6.21, 9.95, 10.83], [12.63, 12.09, 5.4], [2.5, 2.38, 11.24], [12.12, 2.98, 12.44], [3.39, 9.51, 8.36], [0.45, 5.92, 10.33], [1.18, 10.74, 0.99], [6.15, 1.76, 11.53], [8.13, 9.95, 9.54], [12.7, 12.83, 11.15], [0.14, 7.11, 6.24], [4.97, 7.96, 11.18], [10.5, 4.24, 5.91], [4.65, 11.02, 9.62], [11.42, 5.85, 9.16], [12.64, 5.3, 12.47], [9.89, 8.51, 4.52], [7.43, 0.62, 0.18], [0.85, 8.45, 4.42], [2.43, 13.01, 8.46], [10.96, 12.26, 3.63], [0.58, 3.03, 4.58], [11.93, 9.21, 10.89], [12.93, 2.0, 8.07], [8.81, 5.03, 3.47], [3.6, 10.15, 6.11], [9.63, 8.82, 10.89], [8.31, 8.63, 12.8], [2.95, 8.06, 12.41], [5.51, 3.39, 7.8], [9.58, 5.09, 10.57], [10.22, 6.75, 3.0], [2.03, 2.18, 8.94], [2.71, 5.52, 9.6], [4.65, 8.1, 5.44], [10.8, 12.31, 12.52], [3.38, 4.54, 11.66], [9.36, 7.79, 6.68], [9.49, 2.26, 7.77], [1.51, 11.75, 10.29], [11.53, 11.56, 7.46], [1.33, 9.66, 9.3], [0.31, 8.78, 2.14], [6.07, 1.52, 9.14], [8.83, 1.81, 1.71], [3.22, 3.92, 7.98], [7.27, 10.75, 6.0], [7.48, 8.95, 7.52], [4.08, 0.87, 12.09], [12.64, 5.09, 5.2], [10.36, 5.65, 12.65], [0.98, 8.08, 10.96], [3.68, 5.79, 2.59]]}}, "density": {"method": "It's an input.", "g_per_cm3": 1.96}, "pressure": {"method": "The static pressure at that density, in r²SCAN+rVV10 by our DFT code.", "known_error": "It was within 1.5 GPa of VASP's in 19 films. It depends on the quench, and isn't a prediction of a deposited film's stress.", "gpa": 2.0}, "thermal_conductivity": {"method": "Calculated by the harmonic theory of Allen and Feldman, in r²SCAN+rVV10 without spin, by our plane-wave PAW DFT code. That relaxed the cell's atoms again at its volume, to 0.003 eV/Å, and found its force constants by perturbation theory, at 500 eV and the k-point (¼, ¼, ¼). They were interpolated to 4×4×4 wavevectors, with the long-ranged forces of the Born charges. A mode's diffusivity sums its couplings to the others by the heat flux, and we gave that sum's delta function a Gaussian's standard deviation of 1.1 meV, which is four spacings of the lower half of the modes. The modes have Bose–Einstein statistics, and the structure is frozen at every temperature. Anharmonicity, the long free paths of sound waves, any electrons' heat and a film's interfaces are left out.", "known_error": "It failed its check, and can read far too low. For 17 films of silicon nitride, silicon and carbon at room temperature, it gave a median 0.7 of the measured value, and 0.4 to 1.0 for eight in ten. It told them apart no better than one constant does. Hydrogenated silicon came out at a third of the measured value, and a bulk diamond-like carbon at under a tenth. Three carbon films read 0.8 to 1.5 at room temperature, and 0.4 to 0.9 at 100 K.", "at_300_k_w_per_m_k": 0.496, "along_x_y_and_z_at_300_k_w_per_m_k": [0.516, 0.478, 0.494], "by_temperature_w_per_m_k": {"100 K": 0.31, "150 K": 0.394, "200 K": 0.444, "250 K": 0.475, "300 K": 0.496, "400 K": 0.519, "500 K": 0.532, "600 K": 0.539}}, "dielectric_response": {"method": "Perturbation theory in r²SCAN+rVV10 by our DFT code, on a shifted 2×2×2 mesh, with the ions' part from the harmonic modes at Γ. One soft mode can dominate that part in a cell.", "known_error": "These weren't checked against measurements, and defect levels in a quenched cell's gap can inflate them. In 16 cells the electronic constant was a median 7% above that of a method in VASP, and the static one 11%.", "electronic_dielectric_constant": 11.1, "static_dielectric_constant": 14.2, "mean_born_charges_e": {"H": -0.59, "Si": 0.22}}, "run_times": ["r²SCAN+rVV10 relaxation, perturbation theory with a field and Allen–Feldman sums in our DFT code (126 atoms): 2,549 s on 16 vCPUs (AMD EPYC)."]}